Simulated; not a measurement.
{"formula": "Mo2GaC", "space_group": "P6_3/mmc", "property": "orbital make-up of the electronic states", "method": {"name": "r²SCAN, with Löwdin's projections of the states", "program": "our DFT code", "known_error": "In our tests on 61 crystals, our DFT code and VASP agreed within 0.05 eV on a centre and 1 point on a share nine times in ten, but another choice of orbitals often changes a share by 10 to 60% of itself, and typically moves a centre by 0.1 eV, or by 0.3 for an early metal's d and 0.7 for a metal's p."}, "notes": ["Our DFT code projects the states on free atoms' orbitals, made orthogonal by Löwdin's method, and our own script averages over energy, so counts and shares are approximate.", "A shell's centre is the mean energy of the middle 80% of its filled states, over all its element's atoms, and its marks are the means around their 10% and 90% points. Its count includes its share of the bonds, so a formally empty shell has one too.", "Energies are from the Fermi level, and states are counted down to −17 eV. A shell may have gaps between its marks, so its centre is a mean and needn't be a level. Weight in a distant band can pull a mark far out, and the centre too.", "Densities of states are of both spins, and are converged to about 5%, except beside narrow peaks and in dips. Those at the Fermi level are averaged over about 0.1 eV, so beside a steep edge they take in its tail.", "The rest of the states lies in shells that aren't named, such as most elements' outer s, or in no orbital, as between the atoms. Most metals' empty p shells aren't projected on, so their neighbours' counts and shares take in part of that weight."], "values": {"filled_shells": {"Mo 4d": {"electrons_per_atom": 5.2, "centre_eV": -3.53, "lower_mark_eV": -8.0, "upper_mark_eV": -0.6}, "Ga 4s": {"electrons_per_atom": 1.1, "centre_eV": -6.9, "lower_mark_eV": -9.4, "upper_mark_eV": -3.7}, "Ga 4p": {"electrons_per_atom": 2.1, "centre_eV": -3.67, "lower_mark_eV": -8.0, "upper_mark_eV": -1.5}, "C 2p": {"electrons_per_atom": 3.1, "centre_eV": -5.77, "lower_mark_eV": -7.1, "upper_mark_eV": -3.9}}, "states_at_the_fermi_level_per_eV_per_atom": 0.54, "mean_states_per_eV_per_atom_in_ranges_from_the_fermi_level": {"−1.5 to 0 eV": 0.46, "−0.3 to 0 eV": 0.56, "0 to 0.3 eV": 0.54, "0 to 1.5 eV": 0.73}, "shares_at_the_fermi_level_percent": {"Mo 4d": 80, "Ga 4p": 9, "C 2p": 5, "Ga 4s": 4, "the rest": 3}, "states_at_the_fermi_level_per_eV_per_atom_of_its_element": {"Mo 4d": 0.86, "Ga 4s": 0.086, "Ga 4p": 0.18, "C 2p": 0.12}}, "structure": {"cell": {"a": 3.056, "c": 13.089}, "sites": [["Mo", "4f", "1/3", "2/3", 0.5889], ["Ga", "2c", "1/3", "2/3", 0.25], ["C", "2a", 0, 0, 0]], "relaxed_in": "r²SCAN", "starting_structure": "a calculated one from the Materials Project"}, "ground_state": {"method": "r²SCAN", "program": "our DFT code", "energy_above_hull_meV_per_atom": 46, "magnetic_order": "none"}, "notes_on_the_results": {"notes": ["Within 1.5 eV of the Fermi level the density of states, per eV and atom and averaged over about 0.1 eV, is highest (1.12) at +1.05 eV. It stays above half of that from +0.28 to +1.48 eV. Within 1.5 eV of the Fermi level it is lowest (0.32) at the lower end of that range."]}, "run_times": {"this_property": ["Our DFT code, r²SCAN single point with density of states (8 atoms, 507 k-points, 3,125-point k-mesh for the density of states): 17 s on 4 vCPUs (AMD EPYC)."]}}